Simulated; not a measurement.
{"formula": "La2RhPd", "space_group": "Amm2", "property": "optical response and colour of a metal", "method": {"name": "r²SCAN", "program": "dft", "known_error": "In our tests on 21 metals, its reflectance near 633 nm missed the measured one by 4 percentage points in the median, but by 19 to 28 in copper, TiN and AuAl₂, and in an earlier test by 38 in VN."}, "notes": ["The spectrum is that of independent particles, without local fields or spin–orbit coupling. The free electrons' damping isn't calculated, but taken as 0.1 eV. The transitions between bands are smeared by 0.1 eV, and their lifetimes, which would smooth peaks and dips, are left out.", "A reflectance is a flat surface's at normal incidence, and the colour is that of its mirror reflection in daylight. They and ε are means over polarisations. The film is free-standing and has that mean ε, and the sunlight is AM1.5G. The sphere is far smaller than the wavelength, and a value for a range is a mean over photon energy.", "r²SCAN misplaces the f levels of La, so the transitions from or to them are unreliable.", "The lowest plasmon is taken as the first energy at which ε₁ rises through zero with an ε₂ under 2, or under 5 if that zero is sharp. The strongest peak of energy loss can lie far higher. Over 8 eV ε₁ often grazes zero, so the plasmon can be many eV wide, and another zero could have counted. Its energy hasn't been tested against measurement."], "values": {"unscreened_plasma_energy_of_free_electrons_eV": 4.4, "least_unscreened_plasma_energy_over_polarisations_eV": 3.95, "polarisation_of_plasmon_and_onset": "along a", "lowest_plasmon_eV": 10.41, "interband_onset_eV": null, "reflectance_percent": {"450 nm": 50, "550 nm": 55, "633 nm": 55, "650 nm": 55}, "permittivity_at_633_nm": {"ε1": 1.6, "ε2": 23}, "interband_ε2": {"0.5 eV": 19, "0.75 eV": 23, "1 eV": 25, "1.25 eV": 22, "1.5 eV": 21, "2 eV": 22, "3 eV": 14, "5 eV": 7.7}, "colour_CIELAB": {"L*": 79, "a*": -2, "b*": 4, "C*": 5}, "sunlight_absorbed_by_an_opaque_piece_percent": 45, "daylight_through_a_10_nm_film_percent": 22, "width_of_hyperbolic_range_eV": 0.0, "absorption_of_a_small_sphere_in_water_um2_per_um3": {"400 to 700 nm": 15, "700 to 1350 nm": 5.4}, "mean_interband_ε2_from_800_to_2500_nm": 22}, "structure": {"cell": {"a": 4.426, "b": 3.999, "c": 11.087}, "sites": [["La", "2a", 0, 0, 0], ["La", "2b", 0.5, 0, 0.2752], ["Rh", "2a", 0, 0, 0.7401], ["Pd", "2b", 0.5, 0, 0.5571]], "relaxed_in": "r²SCAN", "starting_structure": "a calculated one from the Open Quantum Materials Database"}, "ground_state": {"method": "r²SCAN", "program": "dft", "energy_above_hull_meV_per_atom": 15, "magnetic_order": "none"}, "notes_on_the_results": {"notes": ["The free electrons' plasma energy is 4.40 eV (4.7 along a, 4.5 along b and 3.9 along c). The plasmon is given for light polarised along a, where the crystal conducts best. That polarisation's ε₁ first rises through zero at 1.69 eV, but with an ε₂ of 19 that is too damped to count as a plasmon. The lowest zero that is sharp, or has little loss, is the plasmon at 10.41 eV.", "Up to 8 eV, the mean ε₂ of the transitions between bands has a local peak of 25 at 1.0 eV. For light polarised along a, the ε₂ of the transitions between bands is already over 1 at 0.3 eV, the lowest energy that is looked at, so no onset is given. A clear window, in which it stays under 1 just above the plasmon, is looked for only where the plasmon lies under 5 eV.", "At 633 nm, depending on the polarisation, it reflects 53% along a, 56% along b and 55% along c, a contrast of 3 points.", "The absorption of a small sphere of it in water has no strong, clear peak between 0.5 and 5 eV, but rises to 70 μm² per μm³ by 5 eV. The sphere's plasmon needs ε₁ near −3.5 and a small ε₂.", "From 0.77 eV to 1.68 eV, ε₁ is negative for one polarisation and positive for another, and that is the widest of several such stretches. But to count as hyperbolic it has to be larger in size than ε₂ in both, and no such range is 0.05 eV wide. Within that stretch it comes nearest at 1.28 eV, where ε is −6.6 + 27i along a, 3.1 + 21i along b and 12 + 18i along c.", "The remaining notes are on the crystal's structure and ground state.", "The crystal lies 15 meV per atom above another structure of this formula, one built by analogy with a form of Hf₂RhPd, in space group C2/m."]}, "run_times": {"this_property": ["r²SCAN single point with independent-particle optics (4 atoms, 576 k-points, 92 bands, k·p interpolation between the k-points): 2.5 min on 4 vCPUs (Intel Xeon)."]}}